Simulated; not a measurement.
{"formula": "TiPd3", "space_group": "P6_3/mmc", "property": "surface energy and work function", "of": {"face": "(1 0 -1 0)", "terminations": ["2 Pd, with Ti2Pd2 at 0.79 Å beneath it as cut", "TiPd, with 4 Pd at 0.80 Å beneath it as cut"]}, "method": {"name": "r²SCAN on a slab", "program": "dft", "known_error": "In our r²SCAN tests, work functions were 0.2 eV too low on average and up to 0.7 (37 faces of 16 crystals), and five elements' mean surface energies within 21% of measurement; compounds' are untested."}, "notes": ["The surface stress is rough: in our test on one face of a metal, it went from 0.8 to 1.9 N/m with the mesh and the thickness.", "The cut breaks 24.2 Pd–Pd (2.75 to 2.76 Å) and 24.2 Ti–Pd (2.75 Å) bonds per nm², for the two new faces together.", "The slab's two sides differ, so its energy and stress are their means, and any pair of numbers is in the order of the terminations.", "The slab is bare and stoichiometric. A learned potential (PET-OMat) chose its cut and starting positions, from which r²SCAN relaxed it, with its middle held. A reconstruction may have been missed, and no other thickness was tried."], "values": {"mean_surface_energy_J_per_m2": 1.93, "work_function_eV": [4.82, 4.57], "mean_tensile_surface_stress_averaged_over_directions_N_per_m": 1.8, "outer_atoms_move_out_from_slab_middle_A": [{"Pd": 0.0}, {"Ti": -0.27, "Pd": -0.08}]}, "structure": {"cell": {"a": 5.506, "c": 8.993}, "sites": [["Ti", "2a", 0, 0, 0], ["Ti", "2c", "1/3", "2/3", 0.25], ["Pd", "6g", 0.5, 0, 0], ["Pd", "6h", 0.8336, 0.6672, 0.25]], "relaxed_in": "r²SCAN", "starting_structure": "a calculated one from the Materials Project", "slab": {"atoms": 48, "thickness_A": 14.3, "surface_cell": {"a": 5.51, "b": 8.99, "gamma": 90.0}}}, "ground_state": {"method": "r²SCAN", "program": "dft", "energy_above_hull_meV_per_atom": 0, "magnetic_order": "none"}, "run_times": {"this_property": ["The learned potential PET-OMat, first guess at the structure, which DFT may not use (16 atoms): 8 s on 4 vCPUs (AMD EPYC).", "The learned potential PET-OMat, screening and relaxations of candidate slabs, 3 runs (at most 112 atoms): from 73 s (1 face) to 2.4 min (13 faces) on 16 vCPUs (AMD EPYC), summing to 4.9 min.", "r²SCAN relaxation in a fixed cell, 4 runs (cell with vacuum): from 35 s (32 atoms, 49 k-points, 5 steps) to 6.9 min (96 atoms, 14 k-points, 5 steps) on 16 vCPUs (AMD EPYC), summing to 10 min.", "r²SCAN single point, 8 runs: from 13 s (16 atoms, 800 k-points) to 4.1 min (96 atoms, 30 k-points, cell with vacuum) on 16 vCPUs, summing to 12 min.", "Together these used 7.2 vCPU-hours.", "These runs were for 4 cuts of its faces together."]}}